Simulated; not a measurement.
{"formula": "CePuCl6", "space_group": "P-6", "property": "orbital make-up of the electronic states", "method": {"name": "r²SCAN+U (U = 1 eV on Ce and 1 eV on Pu), with Löwdin's projections of the states", "program": "dft", "known_error": "We haven't tested it with a U on an f shell, and without a U another choice of orbitals often changes a share by 10 to 60% of itself, and typically moves a centre by 0.1 eV, or by 0.3 for an early metal's d and 0.7 for a metal's p."}, "notes": ["The DFT code projects the states on free atoms' orbitals, made orthogonal by Löwdin's method, and our own script averages over energy, so counts and shares are approximate.", "A shell's centre is the mean energy of the middle 80% of its filled states, over all its element's atoms, and its marks are the means around their 10% and 90% points. Its count includes its share of the bonds, so a formally empty shell has one too.", "The U lowers the filled states of the shell that it acts on and raises the empty ones, so these figures depend on its size.", "In reality the 5f states of Pu are much changed by spin–orbit coupling and by correlation, which are left out, so their figures are only a rough guide.", "The shares of the highest filled and the lowest empty state are means over any states that are degenerate with them. Those within 0.3 eV can differ, since a flatter band nearby can outweigh that state.", "The rest of the states lies in shells that aren't named, such as most elements' outer s, or in no orbital, as between the atoms. Most metals' empty p shells aren't projected on, so their neighbours' counts and shares take in part of that weight.", "The d shells of Ce and Pu are wide enough to take in part of the neighbours' states, so their weight in the filled states can be too high.", "These states are calculated without spin–orbit coupling, which would split Ce 4f.", "The remaining notes are on the crystal's structure and ground state.", "In our tests on UO₂, CeO₂ and CeF₃, the gap in r²SCAN+U was about 1 to 3 eV too narrow (against the measured gaps in Chen and Kaltsoyannis, J. Phys. Chem. C 126, 11426, 2022; Lukens et al., Chemical Science, 2023; and Itoh et al., Journal of Luminescence, 2009).", "r²SCAN+U can choose the wrong magnetic order, or give one to a crystal that really has none."], "caution": "The crystal's structure or ground state is in some doubt; see the notes after the results.", "structure": {"cell": {"a": 7.475, "c": 4.302}, "sites": [["Ce", "1a", 0, 0, 0], ["Pu", "1d", "1/3", "2/3", 0.5], ["Cl", "3j", 0.0577, 0.4218, 0], ["Cl", "3k", 0.2781, 0.2498, 0.5]], "relaxed_in": "r²SCAN+U (U = 1 eV on Ce and 1 eV on Pu)", "starting_structure": "a calculated one from the Open Quantum Materials Database"}, "values": {"filled_shells": {"Ce 5d": {"electrons_per_atom": 1.5, "centre_eV": null, "lower_mark_eV": null, "upper_mark_eV": -2.2}, "Ce 4f": {"electrons_per_atom": 1.2, "centre_eV": -0.2, "lower_mark_eV": -2.2, "upper_mark_eV": 0.0}, "Pu 6d": {"electrons_per_atom": 1.7, "centre_eV": null, "lower_mark_eV": null, "upper_mark_eV": -2.4}, "Pu 5f": {"electrons_per_atom": 5.2, "centre_eV": -1.02, "lower_mark_eV": -2.5, "upper_mark_eV": -0.3}, "Cl 3p": {"electrons_per_atom": 5.4, "centre_eV": -2.89, "lower_mark_eV": -4.3, "upper_mark_eV": -1.7}}, "shares_within_0.3_eV_of_the_valence_band_top_percent": {"Ce 4f": 60, "Pu 5f": 33, "Cl 3p": 6, "the rest": 1}, "shares_within_0.3_eV_of_the_conduction_band_bottom_percent": {"Pu 5f": 93, "Cl 3p": 3, "Pu 6d": 1, "Ce 4f": 1, "the rest": 1}, "shares_of_the_highest_filled_state_percent": {"Ce 4f": 94, "Cl 3p": 3, "Pu 5f": 3}, "shares_of_the_lowest_empty_state_percent": {"Pu 5f": 97, "Cl 3p": 1, "Pu 6d": 1}, "other_spins_edge_below_the_valence_band_top_eV": 1.4, "other_spins_edge_above_the_conduction_band_bottom_eV": 1.38, "top_and_bottom_have_opposite_spins": false}, "ground_state": {"method": "r²SCAN+U", "program": "dft", "energy_above_hull_meV_per_atom": 1, "magnetic_order": "ferromagnetic", "kind_of_order_is_decided_in_this_method": false}, "notes_on_the_results": {"notes": ["Part of Ce 5d lies far down, among the s bands, which pull its lower mark down to −14.9 eV, and can pull its centre too, which comes out at −4.83 eV, so neither is given as a value.", "Part of Pu 6d lies far down, among the s bands, which pull its lower mark down to −14.9 eV, and can pull its centre too, which comes out at −6.09 eV, so neither is given as a value.", "Energies are from the valence-band top, and states are counted down to −12 eV, or −17 for Ce 5d, Pu 6d and Cl 3p. A shell may have gaps between its marks, so its centre is a mean and needn't be a level. Weight in a distant band can pull a mark far out, and the centre too.", "The remaining notes are on the crystal's structure and ground state.", "The ground state's moments on plutonium are the spins alone, without the orbital moments that spin–orbit coupling brings. The real moments on plutonium, and their order, may be quite different, or they may vanish.", "The magnetic order is undecided, since the lowest states are too close to rank with confidence.", "An order of the f orbitals strains the crystal by up to 0.3% and shifts atoms by up to 0.02 Å, which is averaged out in the structure that is given.", "The electrons with a U may settle in several states, and this is the lowest that a search found in this cell."]}, "run_times": {"this_property": ["r²SCAN+U single point with density of states (8 atoms, 96 k-points, 1,053-point k-mesh for the density of states, spin-polarised): 4.5 min on 16 vCPUs (Intel Xeon)."]}}